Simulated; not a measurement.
{"formula": "SrTiO3", "space_group": "Pm-3m", "property": "Seebeck coefficient against doping and temperature", "of": {"carriers": "electrons"}, "method": {"name": "Boltzmann equation at a constant relaxation time, on r²SCAN's bands with spin–orbit coupling", "program": "The DFT code and BoltzTraP2 26.3.1", "known_error": "In our only tests with gaps over 1 eV in r²SCAN, on three oxides and TiCoSb, whose gaps reach 2.2 eV, it fell short of all 14 measured coefficients, typically by a third."}, "notes": ["BoltzTraP2 interpolated the bands from 163 k-points that symmetry leaves distinct, and misses further points near the edges by about 1 meV.", "Each mass is that of one parabolic band with as many electrons and the same conductivity or Seebeck coefficient.", "While one sign of carrier conducts, the coefficient depends on how the relaxation time changes with energy, and not on its length. The second set of values has scattering in proportion to the density of states, which in doped crystals missed measurements by more, nearly always falling short, and sometimes had the wrong sign.", "Doping only moves the Fermi level in the static crystal's bands, which is crude at 10²¹ per cm³. Phonon drag and polarons are left out, and whether the crystal can be so doped or so heated isn't calculated.", "The remaining notes are on the crystal's structure and ground state.", "The gap in r²SCAN is typically 20 to 30% too narrow, by our tests."], "caution": "Some of these results are doubtful; see the notes after them.", "structure": {"cell": {"a": 3.907}, "sites": [["Sr", "1a", 0, 0, 0], ["Ti", "1b", 0.5, 0.5, 0.5], ["O", "3c", 0, 0.5, 0.5]], "relaxed_in": "r²SCAN", "starting_structure": "a measured one from the Crystallography Open Database"}, "values": {"net_doping_per_cm3": [1e+18, 1e+19, 1e+20, 1e+21], "seebeck_coefficient_microvolt_per_K": {"300 K": [-602, -405, -218, -80], "600 K": [-705, -507, -312, -136], "900 K": [-757, -558, -361, -174]}, "seebeck_coefficient_with_scattering_by_density_of_states_microvolt_per_K": {"300 K": [-525, -330, -156, -47], "600 K": [-638, -440, -249, -99], "900 K": [-702, -504, -309, -138]}, "conductivity_over_relaxation_time_1e18_per_ohm_m_s": {"300 K": [0.04, 0.4, 4.0, 38], "600 K": [0.038, 0.38, 3.8, 37], "900 K": [0.037, 0.37, 3.6, 35]}, "fermi_level_above_the_conduction_band_bottom_eV": {"300 K": [-0.11, -0.05, 0.02, 0.15], "600 K": [-0.28, -0.16, -0.04, 0.13], "900 K": [-0.48, -0.3, -0.12, 0.1]}, "conductivity_mass_in_electron_masses": {"300 K": [0.71, 0.71, 0.71, 0.74], "600 K": [0.74, 0.74, 0.74, 0.77], "900 K": [0.77, 0.77, 0.77, 0.8]}, "seebeck_mass_in_electron_masses": {"300 K": [2.3, 2.3, 2.4, 2.8], "600 K": [2.6, 2.6, 2.6, 2.7], "900 K": [2.6, 2.6, 2.6, 2.5]}, "highest_power_factor_over_relaxation_time_1e10_W_per_m_K2_s": {"300 K": 25, "600 K": 68, "900 K": 110}, "doping_at_that_power_factor_per_cm3": {"300 K": 6e+20, "600 K": 9e+20, "900 K": 1e+21}, "seebeck_coefficient_at_that_power_factor_microvolt_per_K": {"300 K": -102, "600 K": -144, "900 K": -174}, "gap_of_these_bands_eV": 2.24}, "ground_state": {"method": "r²SCAN", "program": "dft", "energy_above_hull_meV_per_atom": 0, "magnetic_order": "none"}, "notes_on_the_results": {"notes": ["The bands have a gap of 2.24 eV, against a gap of 2.26 eV without spin–orbit coupling.", "Within 0.3 eV of their bottom, the conduction bands have minima at Γ (one valley, shared by 2 bands) and at Γ (one valley, 0.03 eV higher).", "The highest power factor is sought among the dopings of 10¹⁷ to 10²¹ per cm³ that give the coefficient the carriers' own sign, and leave the Fermi level within 0.5 eV of the gap. At 900 K it is still rising at one of those limits."]}, "run_times": {"this_property": ["r²SCAN+SOC single point with band energies, 3 runs (5 atoms, 128 k-points): from 11 s (bands at 39 k-points) to 36 s (bands at 124 k-points) on 4 vCPUs, summing to 63 s.", "BoltzTraP2, band interpolation and Boltzmann transport (5 atoms, 7 bands, 163 irreducible k-points): 9 s on 4 vCPUs (AMD EPYC).", "BoltzTraP2, band interpolation and search for valleys (5 atoms, 7 bands, 163 irreducible k-points): 6 s on 4 vCPUs (AMD EPYC).", "Together these used 5.2 vCPU-minutes."]}}